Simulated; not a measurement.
{"formula": "NbP", "space_group": "I4_1md", "property": "phonon-limited electrical resistivity", "method": {"name": "An attempt at harmonic phonons and their coupling to the electrons by linear response in r²SCAN, without spin–orbit coupling, and then at the Boltzmann equation, whose result our own script scales to the converged plasma energy", "program": "dft", "known_error": "In our tests it gave 0.35 to 1.6 times the measured resistivities of 37 compounds, and typically 0.85 times. Those runs had passed the checks that this one failed."}, "notes": ["The DFT code relaxed the crystal again in r²SCAN, where its volume is the same. Linear response gave its harmonic phonons and their coupling to the electrons, on a mesh that stands for a supercell 11 Å wide. The electrons' smearing of 0.4 eV, with which the phonons were calculated, can hide a weak charge-density wave."], "caution": "Some of these results are doubtful; see the notes after them.", "structure": {"cell": {"a": 3.34, "c": 11.448}, "sites": [["Nb", "4a", 0, 0, 0], ["P", "4a", 0, 0, 0.4171]], "relaxed_in": "r²SCAN", "starting_structure": "a calculated one from the Materials Project"}, "values": {"resistivity_300K_microohm_cm": null}, "ground_state": {"method": "r²SCAN", "program": "dft", "energy_above_hull_meV_per_atom": 0, "magnetic_order": "none"}, "notes_on_the_results": {"notes": ["No value is given. It is a semimetal or a poor metal, with a plasma energy of 1.2 eV in r²SCAN, whose few carriers depend too much on the functional and the mesh.", "Its Fermi surface has features that are too fine for the mesh. The run's numbers follow all the same. They may be far off.", "By the Boltzmann equation, phonons give a perfect crystal 20.1 μΩ cm at 300 K, as the inverse of its mean conductivity. It is 14.7 in the plane of a and b, and 76.2 along c.", "Carriers, in r²SCAN: a plasma energy of 1.19 eV, 0.04 states per eV per atom at the Fermi level, and a root mean square speed of 0.50 × 10⁶ m/s. The plasma energy is a root mean square over directions.", "Scattering: λ = 0.03, and λ_tr = 0.03 with each collision counted by how much it turns the current. Half of λ_tr comes from phonons under 36.2 meV. The lifetime, by Drude's formula, is 171 fs.", "In μΩ cm, the resistivity is 1207 λ_tr over the square of the plasma energy in eV, times 0.86 for how fully 300 K excites the phonons, and times 0.94 for the rest: the current favours the states that scatter least, and the bands change within kT of the Fermi level. With only the temperature and the phonons' excitation changed, as in Ziman's formula, it rises by 0.429% per K at 300 K, and falls to 1.4 μΩ cm at 77 K, where that formula errs high.", "The mean free path, weighted by the current, is 74.2 nm. A square wire 8 nm wide along a, the best of three directions at right angles, would have 73.8 μΩ cm, if its walls scatter every electron diffusely.", "By Drude's formula, the resistivity is scaled from the plasma energy on the Fermi surface's mesh to the converged one. The mean free path isn't scaled, and its change with the mesh isn't given. With an eighth of the points on the mesh for the Fermi surface, the resistivity comes out 62% higher, and changes by up to 63% along single directions, and the wire's differs by 8%. That is usually mostly the coarser mesh's own error, and no error bar. The density of states on the mesh for the Fermi surface is 9% above the converged one, so λ is probably about as much too high. The phonons' own mesh wasn't refined. The phonons were calculated directly at none of the wavevectors that would double the primitive cell, so an instability there could be missed.", "The remaining notes are on the crystal's structure and ground state.", "The ground state's bands, in r²SCAN, touch or overlap only slightly, and that functional can close a real gap."]}, "run_times": {"this_property": ["r²SCAN single point (4 atoms, 147 k-points): 1 s on 4 vCPUs (AMD EPYC).", "r²SCAN relaxation, 2 runs (4 atoms, 4 steps): 12 s (576 k-points) and 19 s (288 k-points) on 4 vCPUs (AMD EPYC).", "r²SCAN relaxation (4 atoms, 3,200 k-points, 4 steps): 10 s on 16 vCPUs (AMD EPYC).", "r²SCAN DFPT electron–phonon coupling with its ground state, Boltzmann resistivity and Eliashberg equations (4 atoms, 675 k-points, 25-point q-mesh, 12,800-point fine k- and q-mesh): 84 min on 16 vCPUs (Intel Xeon).", "Together these used 23 vCPU-hours."]}}